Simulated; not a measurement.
{"formula": "Ca11(CN2)2N6", "space_group": "P4_2/mnm", "property": "band gap", "method": {"name": "HSE06, without phonons or spin–orbit coupling, but for the values that name the coupling", "program": "dft", "known_error": "In our tests on 150 semiconductors to which it gave 1 to 4 eV, HSE06 missed the measured gap by 0.3 eV on average, and was up to about 1 eV too narrow in ionic ones."}, "structure": {"cell": {"a": 14.449, "c": 3.594}, "sites": [["Ca", "2a", 0, 0, 0], ["Ca", "4f", 0.1671, 0.1671, 0], ["Ca", "8i", 0.1188, 0.6072, 0], ["Ca", "8i", 0.2953, 0.4801, 0], ["C", "4g", 0.1838, 0.8162, 0], ["N", "4g", 0.1234, 0.8766, 0], ["N", "4g", 0.2438, 0.7562, 0], ["N", "4g", 0.4103, 0.5897, 0], ["N", "8i", 0.0283, 0.3109, 0]], "relaxed_in": "r²SCAN", "starting_structure": "a calculated one from the Materials Project"}, "values": {"band_gap_eV": 1.63, "gap_type": "direct", "valence_top_at": "Γ", "conduction_bottom_at": "Γ", "least_direct_gap_eV": 1.63, "band_gap_with_spin_orbit_eV": 1.63}, "ground_state": {"method": "r²SCAN", "program": "dft", "energy_above_hull_meV_per_atom": 3, "band_gap_eV": 1.14, "magnetic_order": "none"}, "notes_on_the_results": {"notes": ["Spin–orbit coupling doesn't change the gap in r²SCAN on this structure, and so is taken not to change HSE06's."]}, "run_times": {"this_property": ["HSE06 single point with band energies (46 atoms, 12 k-points, bands at 3 k-points): 52 s on 32 vCPUs (AMD EPYC).", "r²SCAN+SOC single point with band energies (46 atoms, 16 k-points, with a search for the band edges over many further k-points): 41 s on 16 vCPUs (AMD EPYC).", "Together these used 39 vCPU-minutes.", "Of these, the runs added for a study of the band edges with spin–orbit coupling (methods run: r²SCAN+SOC) used 11 vCPU-minutes.", "A calculation may also rest on runs that weren't added for it."]}}